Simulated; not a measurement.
{"material": "amorphous SiO₂/largely crystalline HfO₂ with an oxide layer of 50% C and 50% Sr", "family": "dipole layers between amorphous silica and largely crystalline hafnia", "design": {"dopant": "C", "codopant": "Sr", "share": 50}, "added_cations_1e14_per_cm2": {"C": 3.63, "Sr": 3.63}, "method": "Learned potentials made this structure. NEP89 quenched the two films, and PET-MAD relaxed them, and then, with every mass set to 25 u, melted the middle of the stack at 5000 K, held it at 3200 K for 4.5 ps, cooled it to 1400 K in 9 ps and then to 100 K, and relaxed it. r²SCAN at 500 eV (PAW, Γ point, dipole correction) then relaxed it for up to 12 steps, towards 0.12 eV/Å. Atoms tagged 0 stayed where the potentials put them, and those tagged 2 moved as one body. The undoped stacks' and crystalline oxides' values were calculated beforehand in the DFT code, with the same PAW files. A threshold shift is the vacuum step of a blank, which is the same stack with a layer of HfO₂, less this stack's. In trials with C alone, no chain of bonds joined the silica to the hafnia in 12 of 16 cells. The shift of such a cell is that of two separate faces with the oxide between them, and not of a bonded gate stack. About half of the carbon was free CO₂.", "check_against_measurements": "This method missed its check: for six elements, differences between mean shifts were 0.32 V off, where 0.25 was allowed and predicting no change gives 0.44. That supports a large change's direction, and not its size. The other quantities are unchecked. No measured shift was compared for C. Measured with Sr alone, in other stacks: the most negative of five caps of unknown dose (Kirsch et al., Applied Physics Letters, 2008), whose shifts were 0.25 to 0.6 V in size (Sivasubramani et al., VLSI Symposium 2007).", "limits": "There is no silicon channel, gate metal or fixed charge, and the layer was put at the interface by hand. The potentials have no explicit long-range electrostatics. PET-MAD's energies favour large dipoles more than r²SCAN's do, so it probably exaggerates differences between layers. The slab's free faces can set its gap. The melt's height is fixed by an assumed volume for each oxide, which the added thickness mostly repeats.", "note": "This is one small glass. Its step scatters from glass to glass by 0.6 to 1.2 V, depending on the layer, so only the mean of many is a prediction. A state's shares are as the DFT code divides it among the atoms, and another division would give other shares.", "zero_of_the_shifts": "The blank only adds HfO₂ to HfO₂, which should shift nothing, yet its vacuum step lies 0.26 ± 0.05 V from that of the stack with no layer, for an unknown cause. So the zero of these shifts is unsure by about that much, and those from the blank were mostly more negative than the measured ones.", "threshold_shift_of_all_cells_V": {"mean": -0.908, "standard_error": 0.102, "cells": 125, "mean_from_the_stack_with_no_layer": -0.639}, "r2SCAN": {"vacuum_step_hafnia_less_silica_eV": 0.867, "slab_gap_eV": 3.108, "highest_filled_state_shares": {"Si": 0.0, "O": 0.96, "Hf": 0.04, "Sr": 0.0, "C": 0.0}, "lowest_empty_state_shares": {"Si": 0.29, "O": 0.68, "Hf": 0.0, "Sr": 0.01, "C": 0.02}, "threshold_shift_V": -3.008, "largest_force_left_eV_per_angstrom": 0.071, "dopants": {"C": {"effective_coordination_number": 2.68, "oxygen_bond_angstrom": 1.253, "share_of_its_oxygens_on_Si": 0.18, "share_of_its_oxygens_on_Hf": 0.27}, "Sr": {"effective_coordination_number": 6.33, "oxygen_bond_angstrom": 2.577, "share_of_its_oxygens_on_Si": 0.15, "share_of_its_oxygens_on_Hf": 0.65}}, "Si_O_Si_bridges": 46, "oxygens_on_one_Si": 4, "O_O_bonds": 0}, "structure_from_the_learned_potentials": {"cell_angstrom": [10.5, 10.5, 30.0], "elements": "Si Si O O O Si O Si Si O O Si O O Si O O O O O O Si O O Si Si Si Si O O O Si O O O O Si O Si O O O O O Si O O O Si O O Si O Si O O Si O O O Si O Si O O O O O Si O Si O Hf O Hf O O O O O O O O O Hf Hf Hf Hf O O O O O O O Hf Hf Hf O O O O O Hf Hf O O O O Hf O Hf O O O Hf O Hf Hf O Hf O O Hf O O O O Hf Hf Hf O Hf O O O O O Hf O Hf O O O O O Sr C O C O O O O C Sr Sr C O O O Sr O O", "tags": "11010011101110000100101101000010011000100000001101111100010111110011101111111111112121212122211211222122222122221212212212121221212111212111122211111111111111111111", "positions_angstrom": [[0.788, 5.272, 10.953], [5.563, 7.445, 9.543], [6.332, 1.3, 5.296], [5.847, 6.722, 12.873], [5.314, 8.679, 8.503], [4.929, 1.329, 6.15], [4.93, 4.326, 11.804], [8.34, 4.328, 10.604], [2.707, 10.449, 10.937], [9.841, 3.925, 7.023], [7.276, 5.304, 11.301], [4.07, 9.996, 13.625], [1.184, 3.76, 11.497], [1.359, 10.039, 5.542], [8.41, 9.022, 7.49], [3.289, 8.158, 5.723], [5.456, 6.79, 6.519], [9.731, 5.146, 10.636], [3.045, 9.826, 7.735], [9.927, 9.384, 7.061], [4.389, 6.442, 10.07], [8.284, 3.799, 7.485], [1.865, 5.44, 9.754], [2.083, 8.946, 10.897], [10.483, 0.13, 6.188], [0.802, 8.331, 11.67], [7.74, 1.018, 6.07], [6.879, 6.454, 7.214], [4.402, 2.863, 6.23], [0.426, 1.409, 7.058], [1.53, 1.052, 10.652], [3.821, 6.833, 6.502], [3.861, 0.31, 5.459], [5.925, 6.796, 16.258], [5.732, 1.841, 12.13], [8.003, 7.577, 6.885], [0.567, 2.962, 7.449], [3.082, 6.84, 7.98], [1.645, 2.656, 10.352], [7.867, 2.301, 7.057], [8.279, 9.181, 9.082], [9.19, 0.723, 5.316], [6.716, 6.516, 8.833], [3.444, 5.372, 5.875], [4.472, 10.071, 8.509], [1.948, 3.514, 6.875], [3.043, 8.728, 14.172], [6.003, 2.498, 9.924], [2.856, 9.693, 6.105], [7.828, 8.539, 12.005], [8.221, 2.875, 11.388], [3.303, 5.75, 9.114], [5.752, 8.363, 10.828], [7.031, 1.808, 11.038], [8.104, 3.951, 9.076], [0.556, 2.949, 9.067], [3.469, 4.04, 6.825], [4.014, 0.03, 9.994], [7.447, 10.14, 6.852], [3.257, 0.207, 12.439], [6.201, 5.154, 12.535], [3.327, 2.766, 10.431], [6.263, 8.176, 12.335], [5.455, 9.265, 13.235], [3.98, 4.497, 8.33], [5.157, 0.792, 7.683], [0.885, 6.708, 11.76], [7.774, 0.385, 10.897], [4.839, 2.901, 11.043], [7.414, 4.981, 6.789], [8.438, 9.386, 10.716], [10.021, 9.082, 11.043], [6.099, 5.87, 18.255], [9.605, 5.444, 20.918], [6.05, 9.067, 19.142], [9.508, 7.944, 20.988], [10.174, 10.497, 19.894], [9.01, 2.965, 15.025], [6.179, 1.43, 16.86], [7.574, 5.025, 19.423], [4.904, 5.062, 19.649], [9.61, 2.746, 21.032], [2.47, 9.556, 24.696], [2.595, 10.032, 17.12], [2.468, 2.872, 23.17], [0.773, 6.678, 20.441], [5.968, 8.121, 23.176], [9.142, 0.836, 18.446], [4.219, 6.718, 22.69], [2.248, 0.297, 19.933], [9.47, 9.553, 24.7], [7.718, 9.24, 22.883], [2.468, 1.496, 24.642], [0.226, 5.29, 18.621], [5.233, 9.518, 17.375], [4.221, 0.207, 24.267], [1.245, 9.725, 18.531], [9.423, 4.035, 19.458], [2.469, 6.747, 24.645], [0.719, 9.24, 22.88], [0.722, 6.719, 22.689], [5.776, 2.369, 20.632], [0.718, 3.99, 22.877], [5.969, 2.873, 23.17], [7.72, 0.206, 24.268], [2.466, 4.305, 24.696], [7.717, 6.72, 22.689], [2.367, 5.481, 20.428], [4.218, 1.469, 22.686], [7.719, 5.456, 24.269], [0.721, 1.468, 22.684], [9.469, 2.872, 23.17], [10.101, 10.058, 17.313], [5.97, 4.301, 24.699], [5.72, 3.971, 17.25], [4.218, 5.456, 24.271], [7.72, 1.468, 22.685], [4.309, 0.667, 16.88], [0.72, 5.456, 24.268], [9.469, 6.743, 24.643], [0.75, 1.553, 20.642], [4.219, 3.99, 22.882], [2.442, 7.912, 21.059], [9.469, 8.122, 23.174], [0.292, 2.361, 18.788], [4.222, 9.243, 22.879], [9.469, 1.492, 24.639], [7.461, 7.553, 18.794], [2.47, 8.123, 23.173], [4.063, 1.256, 20.589], [0.72, 0.207, 24.266], [4.892, 10.034, 20.339], [4.038, 6.627, 20.592], [8.268, 2.725, 18.271], [5.968, 9.55, 24.704], [7.859, 7.431, 15.259], [9.47, 4.303, 24.697], [2.466, 2.635, 21.008], [6.343, 2.299, 18.679], [7.286, 0.321, 19.004], [7.99, 6.722, 20.649], [5.97, 1.49, 24.637], [7.72, 3.99, 22.88], [5.966, 6.742, 24.645], [7.784, 5.748, 16.726], [4.062, 3.039, 16.049], [9.811, 7.2, 16.955], [4.511, 4.027, 16.698], [1.065, 7.803, 18.666], [7.207, 6.679, 15.997], [6.052, 7.657, 21.009], [10.191, 4.957, 15.08], [1.35, 7.791, 15.227], [4.33, 0.504, 14.814], [1.744, 8.418, 14.252], [6.268, 2.346, 14.662], [2.431, 3.923, 18.718], [9.579, 3.974, 15.049], [4.696, 7.42, 18.779], [4.19, 1.86, 18.572], [6.698, 4.416, 13.816], [3.666, 7.736, 16.625], [0.949, 8.798, 13.28], [3.849, 5.096, 16.91]]}, "structure_after_r2SCAN": {"cell_angstrom": [10.5, 10.5, 30.0], "elements": "Si Si O O O Si O Si Si O O Si O O Si O O O O O O Si O O Si Si Si Si O O O Si O O O O Si O Si O O O O O Si O O O Si O O Si O Si O O Si O O O Si O Si O O O O O Si O Si O Hf O Hf O O O O O O O O O Hf Hf Hf Hf O O O O O O O Hf Hf Hf O O O O O Hf Hf O O O O Hf O Hf O O O Hf O Hf Hf O Hf O O Hf O O O O Hf Hf Hf O Hf O O O O O Hf O Hf O O O O O Sr C O C O O O O C Sr Sr C O O O Sr O O", "tags": "11010011101110000100101101000010011000100000001101111100010111110011101111111111112121212122211211222122222122221212212212121221212111212111122211111111111111111111", "positions_angstrom": [[0.793, 5.268, 10.956], [5.569, 7.446, 9.55], [6.332, 1.3, 5.296], [5.838, 6.696, 12.842], [5.314, 8.679, 8.503], [4.929, 1.329, 6.15], [4.916, 4.332, 11.766], [8.343, 4.312, 10.61], [2.71, 10.433, 10.954], [9.841, 3.925, 7.023], [7.269, 5.287, 11.279], [4.06, 9.94, 13.652], [1.196, 3.76, 11.496], [1.359, 10.039, 5.542], [8.41, 9.022, 7.49], [3.289, 8.158, 5.723], [5.456, 6.79, 6.519], [9.738, 5.124, 10.632], [3.045, 9.826, 7.735], [9.927, 9.384, 7.061], [4.389, 6.451, 10.066], [8.284, 3.799, 7.485], [1.866, 5.438, 9.748], [2.07, 8.938, 10.869], [10.483, 0.13, 6.188], [0.801, 8.33, 11.677], [7.74, 1.018, 6.07], [6.879, 6.454, 7.214], [4.402, 2.863, 6.23], [0.426, 1.409, 7.058], [1.54, 1.051, 10.67], [3.821, 6.833, 6.502], [3.861, 0.31, 5.459], [5.857, 6.671, 16.258], [5.716, 1.845, 12.125], [8.003, 7.577, 6.885], [0.567, 2.962, 7.449], [3.082, 6.84, 7.98], [1.651, 2.65, 10.361], [7.867, 2.301, 7.057], [8.279, 9.181, 9.082], [9.19, 0.723, 5.316], [6.716, 6.516, 8.833], [3.444, 5.372, 5.875], [4.472, 10.071, 8.509], [1.948, 3.514, 6.875], [3.056, 8.655, 14.164], [6.008, 2.487, 9.918], [2.856, 9.693, 6.105], [7.835, 8.529, 12.018], [8.23, 2.853, 11.372], [3.304, 5.752, 9.12], [5.785, 8.358, 10.827], [7.021, 1.798, 11.051], [8.104, 3.951, 9.076], [0.556, 2.949, 9.067], [3.469, 4.04, 6.825], [4.006, 0.027, 9.987], [7.447, 10.14, 6.852], [3.264, 0.161, 12.45], [6.195, 5.13, 12.521], [3.33, 2.763, 10.42], [6.271, 8.156, 12.351], [5.456, 9.247, 13.226], [3.98, 4.497, 8.33], [5.157, 0.792, 7.683], [0.882, 6.705, 11.746], [7.764, 0.373, 10.901], [4.844, 2.895, 11.035], [7.414, 4.981, 6.789], [8.434, 9.378, 10.729], [10.018, 9.072, 11.038], [6.111, 5.737, 18.27], [9.629, 5.27, 20.954], [6.06, 8.92, 19.17], [9.555, 7.776, 20.981], [10.191, 10.34, 19.903], [8.86, 2.884, 15.173], [6.15, 1.292, 16.861], [7.601, 4.901, 19.421], [4.925, 4.881, 19.632], [9.639, 2.571, 21.048], [2.513, 9.366, 24.723], [2.55, 9.912, 17.1], [2.511, 2.681, 23.198], [0.807, 6.508, 20.464], [6.01, 7.93, 23.203], [9.146, 0.701, 18.484], [4.261, 6.527, 22.717], [2.27, 0.132, 19.934], [9.512, 9.362, 24.728], [7.761, 9.049, 22.91], [2.51, 1.305, 24.67], [0.223, 5.158, 18.651], [5.184, 9.378, 17.419], [4.263, 0.016, 24.295], [1.239, 9.586, 18.55], [9.437, 3.884, 19.489], [2.512, 6.556, 24.673], [0.761, 9.049, 22.907], [0.764, 6.528, 22.716], [5.789, 2.183, 20.636], [0.761, 3.799, 22.905], [6.011, 2.682, 23.198], [7.762, 0.015, 24.296], [2.509, 4.114, 24.724], [7.76, 6.529, 22.717], [2.393, 5.304, 20.45], [4.26, 1.278, 22.714], [7.762, 5.265, 24.296], [0.764, 1.277, 22.712], [9.512, 2.681, 23.197], [10.067, 9.895, 17.341], [6.013, 4.11, 24.727], [5.66, 3.874, 17.202], [4.261, 5.265, 24.298], [7.763, 1.277, 22.713], [4.283, 0.526, 16.924], [0.762, 5.265, 24.295], [9.512, 6.552, 24.67], [0.77, 1.376, 20.684], [4.262, 3.8, 22.91], [2.484, 7.725, 21.068], [9.512, 7.931, 23.202], [0.3, 2.203, 18.813], [4.265, 9.052, 22.906], [9.512, 1.301, 24.666], [7.501, 7.427, 18.789], [2.513, 7.932, 23.2], [4.084, 1.079, 20.631], [0.762, 0.016, 24.294], [4.916, 9.855, 20.386], [4.067, 6.442, 20.632], [8.258, 2.587, 18.294], [6.011, 9.359, 24.732], [7.773, 7.331, 15.232], [9.512, 4.112, 24.725], [2.49, 2.452, 21.031], [6.336, 2.155, 18.69], [7.271, 0.19, 18.999], [8.026, 6.566, 20.677], [6.013, 1.3, 24.665], [7.762, 3.8, 22.908], [6.009, 6.551, 24.673], [7.732, 5.632, 16.687], [3.977, 2.926, 16.062], [9.679, 7.158, 17.088], [4.432, 3.926, 16.699], [1.128, 7.662, 18.657], [7.132, 6.565, 15.972], [6.092, 7.475, 21.017], [10.087, 4.853, 15.142], [1.337, 7.708, 15.173], [4.306, 0.448, 14.834], [1.756, 8.363, 14.237], [6.178, 2.334, 14.762], [2.44, 3.726, 18.774], [9.442, 3.89, 15.163], [4.726, 7.261, 18.816], [4.189, 1.708, 18.596], [6.689, 4.357, 13.774], [3.577, 7.588, 16.735], [0.973, 8.808, 13.265], [3.752, 4.979, 16.923]]}, "run_times": ["melt and quench of 2 cells with the learned potential PET-MAD, 64 runs (164 atoms): 3,120 to 6,365 s each on 4 vCPUs (AMD EPYC, Intel Xeon).", "r²SCAN relaxation, 126 runs (164 atoms): 110 to 1,113 s each on 16 vCPUs (AMD EPYC, Intel Xeon).", "HSE06 single point, 4 runs (164 atoms): 417 to 576 s each on 16 vCPUs (AMD EPYC)."]}